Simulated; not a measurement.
{"formula": "W2FeB2", "space_group": "Immm", "property": "plasma frequency and Fermi velocity", "method": {"name": "r²SCAN", "program": "The DFT code and BoltzTraP2 26.3.1", "known_error": "In our tests on 28 metals, its plasma frequencies missed the measured ones by 13% in the median and were mostly too high, most of all in the magnets Fe and FeSn, at 1.7 and 2.6 times the measured."}, "notes": ["BoltzTraP2 interpolated the bands from 4730 irreducible k-points. The sums over the Fermi surface are at 300 K, without spin–orbit coupling, averaged over magnetic domains. The plasma frequency is Drude's, unscreened. All electrons are taken to have one mean free path λ, which isn't calculated. Correlations that make electrons heavier are left out.", "These are the figures of the magnetic order that is given, and can change much with that order.", "The remaining notes are on the crystal's structure and ground state.", "A real form can lie above another if it is made at high pressure or temperature. DFT can also misrank two forms, as r²SCAN puts rutile above anatase, and hcp Co above bcc.", "r²SCAN puts the magnetic metals Cr, Fe and Co too low in energy beside many of their compounds, so one that has been made can seem unstable, most of all where that element is among its competing phases.", "r²SCAN can give a metal moments that are too large, or that the real one lacks, and can choose the wrong order."], "caution": "The crystal's structure or ground state is in some doubt; see the notes after the results.", "structure": {"cell": {"a": 3.12, "b": 4.64, "c": 7.143}, "sites": [["W", "4i", 0, 0, 0.2967], ["Fe", "2b", 0, 0.5, 0.5], ["B", "4g", 0, 0.3027, 0]], "relaxed_in": "r²SCAN", "starting_structure": "a calculated one from the Materials Project"}, "values": {"plasma_frequency_eV": 3.36, "rms_fermi_velocity_1e5_m_per_s": 3.29, "resistivity_times_mean_free_path_1e-16_ohm_m2": 15.7, "lowest_plasma_frequency_eV": 3.02, "highest_plasma_frequency_eV": 3.73, "resistivity_times_mean_free_path_along_best_axis_1e-16_ohm_m2": 13.5, "resistivity_times_mean_free_path_along_worst_axis_1e-16_ohm_m2": 18.1}, "ground_state": {"method": "r²SCAN", "program": "dft", "energy_above_hull_meV_per_atom": 16, "magnetic_order": "antiferromagnetic", "kind_of_order_is_decided_in_this_method": false}, "notes_on_the_results": {"notes": ["The plasma frequency is 3.73 eV along b, 3.30 along c and 3.02 along a, with a root mean square of 3.36. On their own k-mesh, these sums have 0.41 states per eV and atom at the Fermi level.", "The resistivity times λ is 13.5 × 10⁻¹⁶ Ω m² along b, 16.2 along c and 18.1 along a, with a harmonic mean of 15.7.", "The remaining notes are on the crystal's structure and ground state.", "The crystal lies 16 meV per atom above another structure of this formula, one from the Materials Project in space group P4/mbm.", "The magnetic order is undecided, since the lowest states are too close to rank with confidence.", "In its magnetic order, a distortion strains the crystal by up to 0.3%, which is averaged out in the structure that is given."]}, "run_times": {"this_property": ["r²SCAN single point with band energies, 13 runs (10 atoms, 1,024 k-points, spin-polarised): from 16 s (bands at 216 k-points) to 35 s (bands at 789 k-points) on 16 vCPUs (AMD EPYC), summing to 5.8 min.", "BoltzTraP2, band interpolation and Boltzmann transport, 3 runs (10 atoms, 10 bands): from 5 s (216 irreducible k-points) to 13 s (1,566 irreducible k-points) on 4 vCPUs (AMD EPYC), summing to 24 s.", "BoltzTraP2, band interpolation and Boltzmann transport (10 atoms, 10 bands, 4,730 irreducible k-points): 52 s on 32 vCPUs (Intel Xeon).", "Together these used 2.0 vCPU-hours."]}}